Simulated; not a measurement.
{"formula": "Ba2ZrO4", "space_group": "I4/mmm", "property": "vacancy", "of": {"defect": "Zr vacancy", "charge": 0}, "method": {"name": "r²SCAN supercell, relaxed in a fixed cell", "program": "dft", "known_error": "In 25 pure metals the vacancy's energy was 0.3 eV from the measured one on average and up to 1.1 eV off, and five vacancies other than O's in compounds with a gap were 0.2 to 1.1 eV too low; no alloy or metallic compound was checked, and of magnetic compounds only two oxides, whose O vacancies were 0.3 and 0.9 eV too high."}, "notes": ["Those differ slightly, which adds to the error of any difference between the runs, and can by itself fail a check.", "It is in a supercell of 63 atoms that repeats every 11.2 Å.", "In the compound the chemical potential of Zr is at most its element's, and wherever it is lower, the vacancy costs less by as much.", "Only the neutral defect was calculated, though in a crystal with a gap a charged one may cost less.", "The remaining notes are on the crystal's structure and ground state.", "The gap in r²SCAN is typically 20 to 30% too narrow, by our tests."], "caution": "Some of these results are doubtful; see the notes after them.", "structure": {"cell": {"a": 4.196, "c": 13.474}, "sites": [["Ba", "4e", 0, 0, 0.3527], ["Zr", "2a", 0, 0, 0], ["O", "4c", 0, 0.5, 0], ["O", "4e", 0, 0, 0.1572]], "relaxed_in": "r²SCAN", "starting_structure": "a calculated one from the Materials Project"}, "values": {"formation_energy_with_its_atom_put_in_its_element_eV": 15.63, "the_same_with_no_atom_moved_eV": 17.57, "element_as": "ω-Zr (space group P6/mmm, lower in r²SCAN than its usual form)", "change_of_net_moment_muB": 2.0}, "ground_state": {"method": "r²SCAN", "program": "dft", "energy_above_hull_meV_per_atom": 0, "magnetic_order": "none"}, "notes_on_the_results": {"notes": ["Relaxing moves the nearest atoms: 6 O by between 0.38 Å inwards and 0.28 Å outwards. That counts only the distance from the site, and the whole move is up to 1.34 Å. The distances that shorten by 0.4 Å or more, to under 3.6 Å, are 1 O–O from 2.98 to 1.33 Å and 1 O–O from 4.20 to 3.56 Å.", "The crystal's gap in r²SCAN is 3.61 eV, and the vacancy leaves 1.0 empty states in it, about 0.6 eV above the valence band, and 1.0 empty states in it, about 1.2 eV above the valence band. Its filled levels lie up to about 0.1 eV above the valence band.", "Many real oxides, nitrides and halides trap a hole on one or two anions beside a cation's vacancy, and a functional without exact exchange tends to spread it. So such a vacancy's empty levels may lie much deeper in the gap, and nothing here shows that it is a shallow acceptor.", "A learned potential (PET-OMat) gave DFT its first guess. It also pushed the atoms around this vacancy to look for other minima, and the lowest that it reached in that way led DFT to the form that counts. Such a search can miss a still lower one. Four further starting structures for DFT had a new bond or two between the vacancy's anions. Those gave no clearly lower form. Also relaxed: the same site from a starting structure with bonded anions, 0.49 eV higher (its largest move is O's 0.82 Å, its shortest new contact is O–O at 1.33 Å and its highest filled level lies about 0.5 eV above the valence band); the same site from a starting structure with bonded anions, 0.89 eV higher (its largest move is O's 1.34 Å, its shortest new contact is O–O at 1.48 Å and its highest filled level lies about 0.6 eV above the valence band); the same site from the undistorted crystal, 0.90 eV higher (its largest move is O's 0.28 Å); the same site from a starting structure with bonded anions, 2.59 eV higher."]}, "run_times": {"this_property": ["The learned potential PET-OMat, relaxations of a supercell with a vacancy (62 atoms, 1 defect position): 68 s on 16 vCPUs (AMD EPYC).", "r²SCAN relaxation in a fixed cell, 11 runs (2×2×2 k-mesh): from 30 s (63 atoms, 6 steps) to 1.9 min (62 atoms, spin-polarised, 12 steps) on 16 vCPUs (AMD EPYC), summing to 10 min.", "r²SCAN single point, 16 runs (62 atoms, spin-polarised): from 26 s (2×2×2 k-mesh) to 66 s (16 k-points) on 16 vCPUs (AMD EPYC), summing to 12 min.", "r²SCAN single point, 2 runs (7 atoms): 6 s (72 k-points) and 6 s (144 k-points) on 4 vCPUs (AMD EPYC).", "r²SCAN single point, 2 runs (62 atoms, 2×2×2 k-mesh, spin-polarised): 1.9 to 2.0 min each on 16 vCPUs (AMD EPYC).", "Together these used 7.2 vCPU-hours.", "Its runs, timed or not, include those on the perfect crystal, but not any shared ones behind its element's energy."]}}